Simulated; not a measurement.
{"formula": "SrIrCuGe2", "space_group": "I-4m2", "property": "optical response and colour of a metal", "method": {"name": "r²SCAN", "program": "dft", "known_error": "In our tests on 21 metals, its reflectance near 633 nm missed the measured one by 4 percentage points in the median, but by 19 to 28 in copper, TiN and AuAl₂, and in an earlier test by 38 in VN."}, "notes": ["The spectrum is that of independent particles, without local fields or spin–orbit coupling. The free electrons' damping isn't calculated, but taken as 0.1 eV. The transitions between bands are smeared by 0.1 eV, and their lifetimes, which would smooth peaks and dips, are left out.", "A reflectance is a flat surface's at normal incidence, and the colour is that of its mirror reflection in daylight. They and ε are means over polarisations. The film is free-standing and has that mean ε, and the sunlight is AM1.5G. The sphere is far smaller than the wavelength, and a value for a range is a mean over photon energy. The dip is the lowest clear local minimum from 390 to 750 nm, and its place is only rough.", "r²SCAN puts the filled d bands of Cu too high, so any transitions from them begin too low, in a true metal by some tenths of an eV.", "The lowest plasmon is taken as the first energy at which ε₁ rises through zero with an ε₂ under 2, or under 5 if that zero is sharp. The strongest peak of energy loss can lie far higher. Over 8 eV ε₁ often grazes zero, so the plasmon can be many eV wide, and another zero could have counted. Its energy hasn't been tested against measurement."], "values": {"unscreened_plasma_energy_of_free_electrons_eV": 4.95, "least_unscreened_plasma_energy_over_polarisations_eV": 4.79, "polarisation_of_plasmon_and_onset": "none, as they are those of the mean ε", "lowest_plasmon_eV": 14.84, "interband_onset_eV": null, "reflectance_percent": {"450 nm": 43, "550 nm": 31, "633 nm": 41, "650 nm": 48}, "permittivity_at_633_nm": {"ε1": -1.8, "ε2": 5.3}, "dip_in_reflectance": {"wavelength_nm": 580, "reflectance_percent": 26}, "interband_ε2": {"0.5 eV": 45, "0.75 eV": 36, "1 eV": 23, "1.25 eV": 16, "1.5 eV": 9.1, "2 eV": 4.8, "3 eV": 11, "5 eV": 6.6}, "plasmonic_quality_−ε1/ε2_at_633_nm": 0.34, "colour_CIELAB": {"L*": 63, "a*": 5, "b*": -12, "C*": 13}, "sunlight_absorbed_by_an_opaque_piece_percent": 44, "daylight_through_a_10_nm_film_percent": 50, "width_of_hyperbolic_range_eV": 0.0, "absorption_of_a_small_sphere_in_water_um2_per_um3": {"400 to 700 nm": 21, "700 to 1350 nm": 8.8}, "mean_interband_ε2_from_800_to_2500_nm": 25}, "structure": {"cell": {"a": 4.206, "c": 10.722}, "sites": [["Sr", "2a", 0, 0, 0], ["Ir", "2c", 0, 0.5, 0.25], ["Cu", "2d", 0, 0.5, 0.75], ["Ge", "4e", 0, 0, 0.3692]], "relaxed_in": "r²SCAN", "starting_structure": "a calculated one from the Alexandria database"}, "ground_state": {"method": "r²SCAN", "program": "dft", "energy_above_hull_meV_per_atom": 86, "magnetic_order": "none"}, "notes_on_the_results": {"notes": ["The free electrons' plasma energy is 4.95 eV (5.0 across c and 4.8 along c). The mean ε₁ first rises through zero at 2.03 eV, but with an ε₂ of 5.0 that is too damped to count as a plasmon. The lowest zero that is sharp, or has little loss, is the plasmon at 14.84 eV. By axis, the lowest plasmons are: none under 8 eV (a zero at 2.04 eV is too damped) across c and 1.99 eV along c.", "Up to 8 eV, the mean ε₂ of the transitions between bands has a local peak of 12 at 2.7 eV. It is already over 1 at 0.3 eV, the lowest energy that is looked at, so no onset is given. A clear window, in which it stays under 1 just above the plasmon, is looked for only where the plasmon lies under 5 eV.", "At 633 nm, depending on the polarisation, it reflects 44% across c and 34% along c, a contrast of 10 points.", "Between 0.5 and 5 eV, a small sphere of it in water absorbs with its most prominent peak at 1.94 eV, where its cross-section for each volume is 35 μm² per μm³ and ε is −2.8 + 5.8i for the polarisation that absorbs most. By 5 eV that cross-section has risen further, to 54. The sphere's plasmon needs ε₁ near −3.5 and a small ε₂.", "From 3.20 eV to 4.15 eV, ε₁ is negative for one polarisation and positive for another, and that is the widest of several such stretches. But to count as hyperbolic it has to be larger in size than ε₂ in both, and no such range is 0.05 eV wide. Within that stretch it comes nearest at 3.80 eV, where ε is −0.89 + 8.2i across c and 3.1 + 6.8i along c."]}, "run_times": {"this_property": ["r²SCAN single point with independent-particle optics (5 atoms, 600 k-points, 77 bands, k·p interpolation between the k-points): 75 s on 4 vCPUs (Intel Xeon)."]}}